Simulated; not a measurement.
{"formula": "Ba2YFe3O8", "space_group": "P4/mmm", "property": "vacancy", "of": {"defect": "O vacancy", "site": ["O", "2h", 0.5, 0.5, 0.3156], "charge": 0}, "method": {"name": "r²SCAN+U (U = 2.5 eV on Fe) supercell, relaxed in a fixed cell", "program": "dft", "known_error": ""}, "notes": ["It is in an antiferromagnetic supercell of 112 atoms that repeats every 11.1 Å.", "With a U, the energy of elemental O has a shift that is fitted to measured formation enthalpies.", "In the compound the chemical potential of O is at most its element's, and wherever it is lower, the vacancy costs less by as much.", "Only the neutral defect was calculated, though in a crystal with a gap a charged one may cost less.", "An element's sites are numbered in the order in which the structure lists them.", "The remaining notes are on the crystal's structure and ground state.", "In our tests on oxides, the gap in r²SCAN with a U missed measured ones by 0.5 eV on average, and was about as often too wide as too narrow.", "r²SCAN+U can choose the wrong magnetic order, or give one to a crystal that really has none."], "caution": "Some of these results are doubtful; see the notes after them.", "values": {"formation_energy_with_its_atom_put_in_its_element_eV": 3.76, "element_as": "O₂'s fitted energy", "change_of_net_moment_muB": 0.0}, "structure": {"cell": {"a": 3.924, "c": 11.835}, "sites": [["Ba", "2g", 0, 0, 0.3376], ["Y", "1a", 0, 0, 0], ["Fe", "1d", 0.5, 0.5, 0.5], ["Fe", "2h", 0.5, 0.5, 0.1599], ["O", "2e", 0, 0.5, 0.5], ["O", "2h", 0.5, 0.5, 0.3156], ["O", "4i", 0, 0.5, 0.1173]], "relaxed_in": "r²SCAN+U (U = 2.5 eV on Fe)", "starting_structure": "a calculated one from the Materials Project"}, "ground_state": {"method": "r²SCAN+U", "program": "dft", "energy_above_hull_meV_per_atom": 1, "magnetic_order": "antiferromagnetic"}, "notes_on_the_results": {"notes": ["Those differ slightly, which adds to the error of any difference between the runs, and can by itself fail a check.", "Of the sites that DFT relaxed, the cheapest is O2.", "Relaxing moves the nearest atoms: 2 Fe by 0.26 Å outwards.", "The crystal's gap in r²SCAN+U is 1.48 eV, and the vacancy leaves 1.0 electrons in it, about 0.3 eV above the valence band.", "Taken as a simple anion's, the vacancy frees two electrons. A U can hold them on single atoms, so relaxations were started with them on chosen atoms, and with none chosen. In the lowest, they go mainly to 1 Fe at 1.8 Å and 1 Fe at 5.6 Å from the empty site. The moment within those atoms' spheres is 3.3 μB, against 3.7 in the crystal. Of the three starts, one ended in that state. The start on 1 Fe at 1.8 Å and 1 Fe at 2.2 Å ended with them on 1 Fe at 1.8 Å and 1 Fe at 2.2 Å, 0.19 eV higher. The start on 1 Fe at 1.8 Å and 1 Fe at 4.5 Å ended with them on 1 Fe at 1.8 Å and 1 Fe at 4.5 Å, 0.53 eV higher, and with a net moment of 2.0 μB in the cell against the lowest's 0.0. Other placements may be lower.", "A learned potential (PET-OMat) gave DFT its first guesses, and found no other low minimum by pushing the atoms around this vacancy. Also relaxed: O1, 0.08 eV higher, or less, since a start of its electrons didn't finish (its largest move is O's 0.16 Å and its highest filled level lies about 0.3 eV above the valence band); O3, 0.40 eV higher (its largest move is O's 0.34 Å)."]}, "run_times": {"this_property": ["The learned potential PET-OMat, relaxations of a supercell with a vacancy (111 atoms, 3 defect positions): 47 s on 16 vCPUs (AMD EPYC).", "r²SCAN+U relaxation in a fixed cell (111 atoms, 9 k-points, spin-polarised, 6 steps): 37 min on 16 vCPUs (AMD EPYC).", "r²SCAN+U relaxation in a fixed cell, with its SCF unconverged (111 atoms, 9 k-points, spin-polarised, 4 steps): 64 min on 16 vCPUs (AMD EPYC).", "r²SCAN+U single point, 2 runs (28 atoms, spin-polarised): 45 s (36 k-points) and 56 s (48 k-points) on 4 vCPUs (AMD EPYC).", "r²SCAN+U single point, 2 runs (111 atoms, 12 k-points, spin-polarised): 2.0 to 2.4 min each on 16 vCPUs (AMD EPYC).", "r²SCAN+U relaxation in a fixed cell, 8 runs (9 k-points, spin-polarised): from 2.8 min (112 atoms, 6 steps) to 11 min (111 atoms, 6 steps) on 16 vCPUs, summing to 48 min.", "Together these used 41 vCPU-hours.", "Its runs, timed or not, include those on the perfect crystal, but not any shared ones behind its element's energy."]}}